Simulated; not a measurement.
{"formula": "Cs4BaV6O18", "space_group": "R3c", "property": "effective masses", "method": {"name": "r²SCAN without spin–orbit coupling or phonons, as the bare bands' conductivity masses, averaged over each edge's carriers at 300 K", "program": "The DFT code and BoltzTraP2 26.3.1"}, "notes": ["A carrier's mass is the harmonic mean over directions.", "The distance to the next band is the least at one k-point, among the states within 0.1 eV of the edge.", "A density-of-states mass gives the effective density of states at 300 K, and can lie under the conductivity mass where a band isn't parabolic.", "Values are capped at 50 mₑ. A heavier mass is only rough, and the interpolation's noise can make it far too light.", "Coordinates of k are in the reciprocal axes of the conventional cell.", "The remaining notes are on the crystal's structure and ground state.", "In a chromate or an alkali metal's vanadate, the gap in r²SCAN can be too wide, as four were by 15 to 23% in our tests."], "caution": "Some of these results are doubtful; see the notes after them.", "values": {"electron_mass_mₑ": 7.1, "electron_masses_by_direction_mₑ": {"in the ab plane": 7.6, "along c": 6.2}, "electron_density_of_states_mass_mₑ": 7.7, "effective_density_of_conduction_states_at_300_K_per_cm3": 5.4e+20, "conduction_bottom_at": "Γ", "distance_to_the_next_conduction_band_eV": 0.0, "hole_mass_mₑ": "over 50", "hole_masses_by_direction_mₑ": {"in the ab plane": "over 50", "along c": "over 50"}, "hole_density_of_states_mass_mₑ": 28, "effective_density_of_valence_states_at_300_K_per_cm3": 3.7e+21, "valence_top_at": "zone-boundary point k = (0.5, 0, 0.5)", "distance_to_the_next_valence_band_eV": 0.0}, "structure": {"cell": {"a": 13.991, "c": 19.894}, "sites": [["Cs", "6a", 0, 0, 0], ["Cs", "18b", 0.0098, 0.4145, 0.0062], ["Ba", "6a", 0, 0, 0.2309], ["V", "18b", 0.0569, 0.2426, 0.1417], ["V", "18b", 0.1284, 0.4047, 0.5329], ["O", "18b", 0.0077, 0.3364, 0.8241], ["O", "18b", 0.031, 0.5155, 0.7395], ["O", "18b", 0.0283, 0.2078, 0.9229], ["O", "18b", 0.099, 0.5473, 0.3762], ["O", "18b", 0.1532, 0.0386, 0.1248], ["O", "18b", 0.1892, 0.0839, 0.8118]], "relaxed_in": "r²SCAN", "starting_structure": "a calculated one from the Materials Project"}, "ground_state": {"method": "r²SCAN", "program": "dft", "energy_above_hull_meV_per_atom": 0, "magnetic_order": "none"}, "notes_on_the_results": {"notes": ["Two bands meet at the conduction bottom, to within 5 meV.", "The valence band comes within 0.02 eV of its top at Γ too.", "Holes, whose edge lies at the zone-boundary point k = (0.5, 0, 0.5): 140 mₑ in the ab plane and 100 along c, with a harmonic mean of 130. Their band comes within 0.02 eV of that edge at Γ, where the gap counts as direct. Their density-of-states mass, with all bands and valleys, is 27.9 mₑ. Two bands meet at the edge, to within 5 meV."], "on_the_method": {"known_error": "We have no test on bands as narrow as its electrons' and holes', whose masses depend strongly on the functional, and whose real carriers often hop as small polarons."}}, "run_times": {"this_property": ["r²SCAN single point with band energies, 6 runs (58 atoms, 3×3×3 k-mesh): from 22 s (bands at 2 k-points) to 8.8 min (bands at 320 k-points) on 16 vCPUs (AMD EPYC), summing to 20 min.", "BoltzTraP2, band interpolation and Boltzmann transport (58 atoms, 24 bands, 84 irreducible k-points): 3 s on 4 vCPUs (Intel Xeon).", "Together these used 5.5 vCPU-hours."]}}